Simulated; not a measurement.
{"formula": "PrPd2O4", "space_group": "I4_1/a", "property": "plasma frequency and Fermi velocity", "method": {"name": "r²SCAN", "program": "Our DFT code and BoltzTraP2 26.3.1", "known_error": "In our tests on 28 metals, its plasma frequencies missed the measured ones by 13% in the median and were mostly too high, most of all in the magnets Fe and FeSn, at 1.7 and 2.6 times the measured."}, "notes": ["BoltzTraP2 interpolated the bands from 1234 irreducible k-points. The sums over the Fermi surface are at 300 K, without spin–orbit coupling. The plasma frequency is Drude's, unscreened. All electrons are taken to have one mean free path λ, which isn't calculated. Correlations that make electrons heavier are left out.", "These are the figures of the magnetic order that is given, and can change much with that order.", "The remaining notes are on the crystal's structure and ground state.", "Pr is calculated as trivalent, with its 4f electrons held in the core, so their moment and levels are left out. Its PAW file is pslibrary's, regenerated with an added f projector that was set by agreement with VASP.", "Without a U, r²SCAN can turn an insulating oxide or halide with moments into a metal.", "r²SCAN can give a metal moments that are too large, or that the real one lacks, and can choose the wrong order."], "caution": "The crystal's structure or ground state is in some doubt; see the notes after the results.", "values": {"plasma_frequency_eV": 2.2, "rms_fermi_velocity_1e5_m_per_s": 1.95, "resistivity_times_mean_free_path_1e-16_ohm_m2": 25.5, "lowest_plasma_frequency_eV": 0.56, "highest_plasma_frequency_eV": 2.67, "resistivity_times_mean_free_path_along_best_axis_1e-16_ohm_m2": 17.8, "resistivity_times_mean_free_path_along_worst_axis_1e-16_ohm_m2": 178, "spin_polarisation_of_current_percent": 10}, "structure": {"origin_choice": 2, "cell": {"a": 5.904, "c": 10.231}, "sites": [["Pr", "4a", 0, 0.25, 0.125], ["Pd", "8d", 0, 0, 0.5], ["O", "16f", 0.1487, 0.0466, 0.3248]], "relaxed_in": "r²SCAN", "starting_structure": "a calculated one from the Materials Project"}, "ground_state": {"method": "r²SCAN", "program": "our DFT code", "energy_above_hull_meV_per_atom": 0, "magnetic_order_without_4f_moments": "ferromagnetic", "kind_of_order_is_decided_in_this_method": false}, "notes_on_the_results": {"notes": ["The plasma frequency is 2.67 eV in the ab plane and 0.56 along c, with a root mean square of 2.20.", "The resistivity times λ is 17.8 × 10⁻¹⁶ Ω m² in the ab plane and 178 along c, with a harmonic mean of 25.5.", "The mean plasma frequency is 1.63 eV for the majority spin and 1.48 eV for the minority spin, which add in squares. In these sums the two spins have 0.14 and 0.48 states per eV and atom, with root-mean-square velocities of 3.00 and 1.49 × 10⁵ m/s. With one relaxation time, the current's spin polarisation is 10%, in favour of the majority spin.", "The remaining notes are on the crystal's structure and ground state.", "The magnetic order is undecided, since the runs disagree on how the lowest states rank."]}, "run_times": {"this_property": ["Our DFT code, r²SCAN single point with band energies, 8 runs (14 atoms, 576 k-points, spin-polarised): from 22 s (bands at 67 k-points) to 41 s (bands at 320 k-points) on 16 vCPUs (AMD EPYC), summing to 4.4 min.", "BoltzTraP2, band interpolation and Boltzmann transport, 4 runs (14 atoms, 10 bands): from 6 s (476 irreducible k-points) to 14 s (1,234 irreducible k-points) on 4 vCPUs (AMD EPYC), summing to 34 s.", "Together these used 72 vCPU-minutes."]}}